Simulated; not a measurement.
{"formula": "Ba3Lu2O6", "space_group": "I4/mmm", "property": "core-level shift in X-ray photoemission", "of": {"line": "Lu 4d", "reference": "lutetium, in space group 194"}, "method": {"name": "r²SCAN without spin–orbit coupling, with a core electron taken out of one atom in a supercell of 88 atoms, and the valence electrons relaxed (ΔSCF). Our own script subtracts the reference crystal's result", "program": "VASP 6.6.1, with our DFT code and pydefect 0.10.1 for a charged supercell's images", "known_error": "We have set no line of Lu against a measurement, and it may miss by more than other elements' did. In our tests on 16 lines of oxides with a gap, 11 shifts were 0.4 to 1.5 eV above the measured ones, by 1.1 on average, and the others, which were Ti's and those of the narrow-gap Bi₂O₂Se, were up to 0.8 below them."}, "notes": ["The hole leaves the supercell charged. The screening part includes a correction of +0.29 eV for its periodic images, with the electrons' permittivity of 3.8 to 4.1 that our DFT code gives in r²SCAN.", "Counted from the valence band's top, as the known error's measurements of such crystals are too, a shift tells as much of that top as of the atom's charge. Counted from the Fermi level, as most spectra are, the line would lie higher by up to that top's real distance from the conduction band. The top is r²SCAN's, whose error differs between kinds of state, so a small shift between two crystals with unlike tops may be the functional's.", "The f states of Lu are treated as ordinary bands, without spin–orbit coupling or a correction for their correlation. If they lie at the valence band's top, the energy, which is counted from there, is less sure than usual.", "A positive shift is a higher binding energy than the reference's. The initial-state part is from the level's depth in the ground state, and the screening part is positive where the hole is screened less well than in the reference. Satellites, vibrations and surfaces are left out.", "The level's depth is from the crystal's own cell, and the screening part from two runs of the supercell with the same settings, with the hole and without. There the hole's atom is a species of its own, and the others may have softer PAW files.", "The reference was calculated at its structure as relaxed in r²SCAN.", "The remaining notes are on the crystal's structure and ground state.", "The gap in r²SCAN is typically 20 to 30% too narrow, by our tests."], "values": {"binding_energy_shift_eV": -1.72, "initial_state_part_eV": -3.5, "screening_part_eV": 1.77, "counted_from": "the valence band's top", "reference_counted_from": "the Fermi level"}, "structure": {"cell": {"a": 4.296, "c": 21.443}, "sites": [["Ba", "2a", 0, 0, 0], ["Ba", "4e", 0, 0, 0.1825], ["Lu", "4e", 0, 0, 0.3982], ["O", "4e", 0, 0, 0.3021], ["O", "8g", 0, 0.5, 0.0838]], "relaxed_in": "r²SCAN", "starting_structure": "a calculated one, made by putting other elements into a structure from the Materials Project or the Crystallography Open Database and relaxing it with the learned potential PET-OMat"}, "ground_state": {"method": "r²SCAN", "program": "our DFT code", "energy_above_hull_meV_per_atom": 16, "magnetic_order": "none"}, "notes_on_the_results": {"notes": ["Only the shift is given, since we have no measured line of the reference to set a scale."]}, "run_times": {"this_property": ["Our DFT code, r²SCAN DFPT permittivity and Born charges with their ground state (11 atoms, 100 k-points, further k-points of its own for the field's response): 13 s on 16 vCPUs (AMD EPYC).", "pydefect, image-charge correction: 2 s on 4 vCPUs (Intel Xeon).", "Its runs, timed or not, include those on its reference."]}}